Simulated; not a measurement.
{"formula": "BaRh6B4", "space_group": "P6/mmm", "property": "relaxed structure and formation energy", "method": {"name": "r²SCAN", "program": "dft", "known_error": "On alloys and other crystals with few anions or none in our tests, it missed measured formation enthalpies by 0.05 eV per atom and volumes by 1.5% on average. Its competing phases and elements may have used any of our builds. Put on one zero, their energies agreed within 0.13 meV per atom in nine of ten, but about one magnetic run in fifty ended in another state."}, "notes": ["A learned potential took the relaxation's first steps, and DFT finished it. No distortion of lower symmetry was looked for, except any that an order of spins or orbitals brings, so the crystal may be unstable against one.", "The hull is built from a list of measured and predicted phases of these elements, in the same method. Most of those were relaxed by a learned potential and then loosely by DFT, which in a few left the potential's cell as it was.", "In our tests the cohesive energies of 22 transition metals missed by 0.4 eV per atom on average, and a compound carries its elements' errors in proportion.", "The states at the Fermi level are averaged over about 0.1 eV.", "A label such as B1 counts that element's sites, in the structure's order.", "The formation energy is relative to bcc Ba, fcc Rh and α-rhombohedral B.", "Our list of phases has no other structure of this formula, so none was compared."], "values": {"formation_energy_eV_per_atom": -0.426, "energy_above_hull_meV_per_atom": 56, "cohesive_energy_eV_per_atom": 5.83, "band_gap_eV": 0.0, "states_at_fermi_level_per_eV_per_atom": 0.26, "unenhanced_sommerfeld_coefficient_mJ_per_K2_per_mol_of_atoms": 0.61, "density_g_per_cm3": 8.38, "volume_Å3_per_atom": 14.38, "magnetic_order": "none", "dimensions_of_bonding": 3, "is_polar": false, "nearest_neighbours_Å": {"Rh–B": 2.15, "Ba–Rh": 3.19}, "neighbours": {"Ba": "12 Rh at 3.19 Å and 6 B at 3.30 Å", "Rh": "4 B (2 at 2.15 and 2 at 2.18 Å), 6 Rh (1 at 2.75, 1 at 2.83 and 4 at 2.86 Å) and 2 Ba at 3.19 Å", "B1": "6 Rh at 2.18 Å and 3 Ba at 3.30 Å", "B2": "6 Rh at 2.15 Å"}, "lowest_mixture_of_other_formulas": [{"formula": "Ba2Rh9B6", "space_group": "R-3m", "share_of_atoms": 0.773, "formation_energy_eV_per_atom": -0.512, "structure_is_from": "our own calculations"}, {"formula": "Rh3B2", "space_group": "P6_3/mmc", "share_of_atoms": 0.227, "formation_energy_eV_per_atom": -0.376, "structure_is_from": "our own calculations"}], "energy_above_that_mixture_meV_per_atom": 56}, "structure": {"cell": {"a": 5.72, "c": 5.584}, "sites": [["Ba", "1a", 0, 0, 0], ["Rh", "6i", 0.5, 0, 0.2537], ["B", "2c", "1/3", "2/3", 0], ["B", "2d", "1/3", "2/3", 0.5]], "relaxed_in": "r²SCAN", "before_relaxation": {"source": "a calculated one, made by putting other elements into a structure from the Materials Project or the Crystallography Open Database and relaxing it with the learned potential PET-OMat", "space_group": "P6/mmm", "cell": {"a": 5.755, "c": 5.612}, "sites": [["Ba", "1a", 0, 0, 0], ["Rh", "6i", 0.5, 0, 0.2537], ["B", "2c", "1/3", "2/3", 0], ["B", "2d", "1/3", "2/3", 0.5]]}}, "notes_on_the_results": {"notes": ["No lower state came from starting with parallel spins."]}, "run_times": {"relaxation_and_ground_state": ["r²SCAN single point, 5 runs (11 atoms): from 6 s (252 k-points, light settings) to 11 s (9×9×9 k-mesh) on 4 vCPUs (AMD EPYC), summing to 45 s.", "r²SCAN relaxation, 2 runs (11 atoms): 11 s (9×9×9 k-mesh, 4 steps) and 12 s (7×7×7 k-mesh, 7 steps) on 16 vCPUs (AMD EPYC).", "r²SCAN single point with band energies (11 atoms, 7×7×7 k-mesh, bands at 133 k-points): 10 s on 16 vCPUs (AMD EPYC).", "Together these used 12 vCPU-minutes."]}}